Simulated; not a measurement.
{"formula": "PdV4S8", "space_group": "P6_3/mmc", "property": "band gap", "method": {"name": "HSE06, without phonons or spin–orbit coupling", "program": "dft", "known_error": "In our tests HSE06 left no gap in two magnets that are measured to have one of about 1 eV or more."}, "notes": ["The calculation keeps the crystal's symmetry, so it could miss a gap that needs orbitals or charges to order, or atoms to pair.", "The remaining notes are on the crystal's structure and ground state.", "Without a U, r²SCAN can turn an insulating sulfide or selenide with moments into a metal, as r²SCAN did GaV₄S₈ in our tests, though most such metals had no gap in HSE06 either.", "r²SCAN can give a metal moments that are too large, or that the real one lacks, and can choose the wrong order."], "caution": "Some of these results are doubtful; see the notes after them.", "structure": {"cell": {"a": 6.419, "c": 12.128}, "sites": [["Pd", "2a", 0, 0, 0], ["V", "2b", 0, 0, 0.25], ["V", "6h", 0.4904, 0.9808, 0.25], ["S", "4f", "1/3", "2/3", 0.124], ["S", "12k", 0.1682, 0.3364, 0.6326]], "relaxed_in": "r²SCAN", "starting_structure": "a guess, made by putting other elements into a known structure and scaling its cell"}, "values": {"band_gap_eV": 0.0, "sizes_of_the_largest_moments_within_atomic_spheres_μB": {"V": 1.31}}, "ground_state": {"method": "r²SCAN", "program": "dft", "energy_above_hull_meV_per_atom": 63, "band_gap_eV": 0.0, "magnetic_order": "antiferromagnetic"}, "notes_on_the_results": {"notes": ["HSE06's run for the gap ends with other moments than the ground state's: the moment on one V goes from 0.09 to 0.44 μB.", "The remaining notes are on the crystal's structure and ground state.", "Another structure of this formula, one built by analogy in space group P-1, lies 32 meV per atom below the crystal."]}, "run_times": {"this_property": ["HSE06 single point with band energies, 2 runs (26 atoms, 75 k-points, bands at 10 k-points, spin-polarised): 4.4 to 5.2 min each on 32 vCPUs (Intel Xeon).", "PBEsol+U single point (26 atoms, 18 k-points, spin-polarised): 1.8 min on 4 vCPUs (Intel Xeon).", "PBEsol+U search for the lowest filling of the orbitals (26 atoms, 18 k-points, spin-polarised, light settings): 6.7 min on 16 vCPUs (Intel Xeon).", "PBEsol+U single point (26 atoms, 18 k-points, spin-polarised): 2.4 min on 4 vCPUs (Intel Xeon).", "PBEsol+U single point, 2 runs (26 atoms, 18 k-points, spin-polarised): 43 s to 2.2 min each on 16 vCPUs (Intel Xeon).", "Together these used 8.0 vCPU-hours."]}}